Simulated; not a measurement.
{"formula": "AgHg2AlSe4", "space_group": "I-42m", "property": "band gap under pressure", "method": {"name": "r²SCAN+rVV10, from cells of slightly less and more volume with the shape and atoms relaxed, at 0 K", "program": "dft", "known_error": "In our tests of r²SCAN on nine mostly stiff crystals without moments, the gap's dE/d ln V was on average 1.0 eV from the measured one and its dE/dP 7 meV per GPa, though a soft crystal's error per GPa can be many times that."}, "notes": ["The remaining notes are on the crystal's structure and ground state.", "The ground state's two gaps alone don't show whether spin–orbit coupling has inverted the bands.", "r²SCAN+rVV10 puts Cu's and Ag's filled d levels too high, so such a compound's gap is typically 0.6 to 1.1 eV too narrow, and can close."], "caution": "Some of these results are doubtful; see the notes after them.", "structure": {"cell": {"a": 6.064, "c": 11.554}, "sites": [["Ag", "2a", 0, 0, 0], ["Hg", "4d", 0, 0.5, 0.25], ["Al", "2b", 0, 0, 0.5], ["Se", "8i", 0.233, 0.233, 0.3857]], "relaxed_in": "r²SCAN+rVV10", "starting_structure": "a calculated one from the Alexandria database"}, "values": {"gap_slope_with_pressure_meV_per_GPa": 41.9, "gap_slope_with_log_volume_eV": -2.39, "least_direct_gap_slope_with_log_volume_eV": -2.39, "hydrostatic_bulk_modulus_GPa": 57.1}, "ground_state": {"method": "r²SCAN+rVV10", "program": "dft", "energy_above_hull_meV_per_atom": 17, "band_gap_eV": 0.43, "band_gap_with_spin_orbit_eV": 0.37, "magnetic_order": "none"}, "notes_on_the_results": {"notes": ["With 2% less and more volume (steps of 0.02 in ln V), and the shape and atoms relaxed, the pressure changes by +1.20 and −1.09 GPa, which is a bulk modulus of 57.1 GPa. Each 1% of volume changes a by 0.28% and c by 0.45%.", "The r²SCAN+rVV10 gap changes by +49 meV when squeezed and by −47 meV when stretched, so dE/d ln V is −2.39 eV and dE/dP is 41.9 meV per GPa.", "The gap stays direct, so the least direct gap has nearly the same slope.", "Spin–orbit coupling may invert the bands, and these values, which leave it out, could then be far off."]}, "run_times": {"this_property": ["r²SCAN+rVV10 relaxation in a fixed cell, 7 runs (8 atoms, 200 k-points): from 15 s (1 step) to 28 s (3 steps) on 16 vCPUs (AMD EPYC), summing to 2.3 min.", "r²SCAN+rVV10 single point with band energies, 3 runs (8 atoms, 5×5×5 k-mesh, bands at 37 k-points): 26 to 27 s each on 4 vCPUs (AMD EPYC), summing to 80 s.", "Together these used 42 vCPU-minutes."]}}